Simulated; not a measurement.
{"formula": "Cu2Al2TeSe3", "space_group": "C2", "property": "point defect", "of": {"defect": "Mg on Cu's site"}, "method": {"name": "HSE06 supercell at one k-point, with the atoms held where r²SCAN left them after a search in PBEsol, and corrected for its size", "program": "VASP 6.6.1, with our DFT code for the band gap and the permittivities, and pydefect 0.10.1 for the correction", "known_error": "Twenty donors' levels were 0.13 eV from measured ones on average, but the eight deeper than 0.1 eV were 0.3 off and the worst 1.2."}, "notes": ["Charges from +1 to −1 were calculated, in a supercell of 48 atoms whose images lie 10.7 Å apart. There, at one mean-value k-point, away from Γ, VASP relaxed twelve defect structures with PBEsol, and then, with r²SCAN, the best at each charge that the defect held. A relaxation stops, often at its first step in the second functional, once it is predicted to gain under 4 meV more in the first or 8 meV in the second, and that gain is counted. One that runs out of steps may have up to 50 meV left. The size correction (after Kumagai and Oba) uses a static permittivity of 9.1 to 9.6 by axis.", "This Mg has its usual valence at a charge of +1, so at −1 the last electrons may be trapped on the host's atoms beside it, or lie in its own 3s shell. Only the nearest neighbours are listed, so longer bonds may be left out.", "The remaining notes are on the crystal's structure and ground state.", "r²SCAN puts Cu's and Ag's filled d levels too high, so such a compound's gap is typically 0.6 to 1.1 eV too narrow, and can close."], "caution": "Some of these results are doubtful; see the notes after them.", "values": {"host_band_gap_eV": 2.09, "stable_charges": [1, -1], "further_charges_may_be_stable": true, "transition_levels": [{"charges": "+1/-1", "above_valence_band_eV": 1.99, "below_conduction_band_eV": 0.1}]}, "structure": {"cell": {"a": 12.59, "b": 5.707, "c": 5.71, "beta": 116.33}, "sites": [["Cu", "4c", 0.1308, 0, 0.8678], ["Al", "4c", 0.1294, 0.5241, 0.3908], ["Te", "2a", 0, 0.2559, 0], ["Se", "2b", 0, 0.7636, 0.5], ["Se", "4c", 0.25, 0.2647, 0.746]], "relaxed_in": "r²SCAN", "starting_structure": "a calculated one from the Open Quantum Materials Database"}, "ground_state": {"method": "r²SCAN", "program": "our DFT code", "energy_above_hull_meV_per_atom": 16, "magnetic_order": "none"}, "notes_on_the_results": {"notes": ["VASP then ran HSE06 on three of the defect's structures and on the perfect cell, with the atoms held. Those are the states that were stable in r²SCAN or might become so, and the hybrid hasn't tested any other charge. The valence-band top is the perfect cell's highest level, moved by r²SCAN's step from its k-point to the true top, and the gap of 2.1 eV is HSE06's by our DFT code. These values leave out spin–orbit coupling, which narrows the ground state's gap by 0.04 eV.", "As the Fermi level rises through the gap, the defect's charge goes from +1 to −1. (+1/−1) lies 1.99 eV above the valence-band top and 0.10 eV below the conduction-band bottom. It takes more than one electron at once, but there the charge 0 lies 0.08 eV higher by a hydrogen-like estimate, so near that a negative U isn't shown.", "Counting from the valence-band top, the study from r²SCAN's energies, in the same gap, has (+1/−1) at 1.94 eV.", "At a charge of +1, it has 3 Se at 2.54 Å and 1 Te at 2.71 Å, where Cu had 3 Se at 2.44 Å and 1 Te at 2.55 Å. At a charge of −1, it has 3 Se at 2.53 to 2.70 Å, 1 Cu at 2.69 Å and 1 Te at 2.69 Å, where Cu had 3 Se at 2.44 Å and 1 Te at 2.55 Å, and lies 0.4 Å off the site, and one Cu atom has moved 1.3 Å towards the defect's site.", "The level (+1/−1) lies so near the conduction-band bottom that the charge −1 may not be stable."]}, "run_times": {"this_property": ["Our DFT code, r²SCAN single point (8 atoms, 48 k-points): 7 s on 4 vCPUs (Intel Xeon 6975P-C).", "Our DFT code, HSE06 single point with band energies (8 atoms, 75 k-points, bands at 2 k-points): 97 s on 16 vCPUs (AMD EPYC).", "Our DFT code, r²SCAN single point with band energies (8 atoms, 5×5×5 k-mesh, bands at 4 k-points): 20 s on 4 vCPUs (AMD EPYC).", "Our DFT code, r²SCAN DFPT Γ-point phonons, permittivity and Born charges with their ground state (8 atoms, 128 k-points, further k-points of its own for the field's response): 79 s on 16 vCPUs (AMD EPYC).", "pydefect, finite-size charge corrections, 16 runs: 2 to 3 s each on 4 vCPUs (AMD EPYC), summing to 34 s.", "Its runs, timed or not, include those on the perfect crystal, and the semilocal search for the defect's structures."]}}